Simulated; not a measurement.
{"formula": "GdLu3S6", "space_group": "P2_1/m", "property": "magnetic ordering temperature, exchange couplings and magnons", "method": {"name": "r²SCAN fit to collinear orders' energies, with a classical Monte Carlo", "program": "The DFT code and UppASD 6.0.2", "known_error": "Our tests had too few crystals with such spins to give its error."}, "notes": ["These values belong to the calculated collinear order, which may well not be the real one, and another order would have others.", "The couplings are from the energies of collinear orders, with the relaxed crystal held. 12 runs were made, in cells of up to 40 atoms. The k-meshes have 12 to 24 points.", "The Curie–Weiss temperature is much rougher than an ordering temperature, and can have the wrong sign where couplings compete.", "A coupling's neighbours are the number of such pairs that an atom of its first site has, on average.", "The model lacks the coupling between spins two steps apart along a row of neighbours that repeats every 3.88 Å. Where other fits of ours had such a coupling, it made 23 of 149 otherwise stable orders unstable, so a spiral isn't ruled out for the crystal.", "With the same couplings, quantum spins S would have mean-field and Curie–Weiss temperatures (S + 1)/S times as large as these classical ones.", "The model leaves out the spins' dipolar energy, which matters where they order at a few kelvin.", "The remaining notes are on the crystal's structure and ground state.", "The gap in r²SCAN is typically 20 to 30% too narrow, by our tests.", "r²SCAN can choose the wrong magnetic order, or give one to a crystal that really has none."], "caution": "Some of these results are doubtful; see the notes after them.", "values": {"curie_temperature_K": 0.99, "mean_field_temperature_K": 3.4, "curie_weiss_temperature_K": 3.4, "model_keeps_the_order": true, "magnon_bandwidth_meV": 0.41, "mean_spins_with_what_they_induce_μB": {"Gd": 7.0}, "chief_couplings": [{"pair": "Gd–Gd", "distance_Å": 3.88, "neighbours": 2, "J_meV": 0.26}, {"pair": "Gd–Gd", "distance_Å": 4.53, "neighbours": 2, "J_meV": 0.16}, {"pair": "Gd–Gd", "distance_Å": 7.46, "neighbours": 2, "J_meV": 0.02}]}, "structure": {"cell": {"a": 10.881, "b": 3.884, "c": 11.114, "beta": 109.04}, "sites": [["Gd", "2e", 0.0472, 0.25, 0.1941], ["Lu", "2e", 0.161, 0.25, 0.5859], ["Lu", "2e", 0.4383, 0.25, 0.333], ["Lu", "2e", 0.6815, 0.25, 0.0014], ["S", "2e", 0.1153, 0.25, 0.9635], ["S", "2e", 0.3948, 0.25, 0.5602], ["S", "2e", 0.4769, 0.25, 0.1126], ["S", "2e", 0.7379, 0.25, 0.7728], ["S", "2e", 0.8038, 0.25, 0.2507], ["S", "2e", 0.9188, 0.25, 0.5945]], "relaxed_in": "r²SCAN", "starting_structure": "a measured one from the Crystallography Open Database"}, "ground_state": {"method": "r²SCAN", "program": "dft", "energy_above_hull_meV_per_atom": 3, "magnetic_order": "ferromagnetic", "kind_of_order_is_decided_in_this_method": false}, "notes_on_the_results": {"notes": ["They are fitted to E = −Σ J e·e over pairs of unit vectors, so a positive J favours parallel spins. There are 4 couplings, out to 10.2 Å, which take in those of longer bonds. Of the couplings, 1 is too small to tell from none, and taken as none. The fit has no separate term for 2 bonds within that reach. The fit misses the energies by 0.00 meV per spin, where those energies span 0.71 meV per spin.", "All of one atom's couplings add up to: Gd +0.88 meV.", "In the model this order is stable against every small turn, so no spiral, canting or other order lies lower.", "In one direction its order has next to no stiffness, since its layers or chains are hardly coupled or since couplings cancel, and a lone layer or chain of such spins never quite orders. So the Monte Carlo's figure is only an estimate: the temperature at which the order spreads across the finite sample that was simulated, or across one of its layers. Whether and where the real crystal orders would depend on its anisotropy and on quantum fluctuations, which are left out.", "The magnons are from linear spin-wave theory without anisotropy, and some spins twist almost freely, at least in one direction, so no stiffness is given for the long waves.", "The remaining notes are on the crystal's structure and ground state.", "The magnetic order is undecided, since the lowest states are too close to rank with confidence.", "The gap depends on the order: in r²SCAN and on the same k-points, another state, with opposed spins and no net moment, has a gap that is 0.05 eV wider."]}, "run_times": {"this_property": ["r²SCAN single point, 2 runs (20 atoms, 24 k-points, spin-polarised): 38 to 56 s each on 4 vCPUs (AMD EPYC).", "r²SCAN single point, 10 runs (40 atoms, spin-polarised): from 16 s to 32 s (both of those: 12 k-points) on 16 vCPUs (AMD EPYC), summing to 3.9 min.", "UppASD, classical Heisenberg Monte Carlo temperature scan with the model's ground state and spin waves (2 spins and 6 couplings per cell, supercells of some thousands of spins): 24 s on 16 vCPUs (Intel Xeon).", "Together these used 75 vCPU-minutes."]}}